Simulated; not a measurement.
{"formula": "Ba2MgBiSb", "space_group": "Cmc2_1", "property": "point defect", "of": {"defect": "Ba on Mg's site"}, "method": {"name": "r²SCAN+rVV10 supercell at one k-point, searched from several starting structures in PBEsol, corrected for its size, and set against HSE06's band edges", "program": "VASP 6.6.1, with our DFT code for the band edges and the permittivity, and pydefect 0.10.1 for the correction"}, "notes": ["Charges from +2 to −2 were calculated, in a supercell of 50 atoms whose images lie 12.8 Å apart. There, at one mean-value k-point, away from Γ, VASP relaxed 15 defect structures with PBEsol, and then, with r²SCAN+rVV10, the best at each charge that the defect held. A relaxation stops, often at its first step in the second functional, once it is predicted to gain under 4 meV more in the first or 8 meV in the second, and that gain is counted. One that runs out of steps may have up to 50 meV left. The size correction (after Kumagai and Oba) uses a static permittivity of 15.3 to 15.9 by axis.", "An electron that might trap itself beside it wasn't sought. Only the nearest neighbours are listed, so longer bonds may be left out.", "The remaining notes are on the crystal's structure and ground state.", "The ground state's two gaps alone don't show whether spin–orbit coupling has inverted the bands.", "Without spin–orbit coupling, the gap in r²SCAN+rVV10 of a compound of Pb, Bi or Po can be far wider than the real one, as it is in PbTe and Bi₂Te₃.", "With spin–orbit coupling a gap in r²SCAN+rVV10 is usually too narrow, unless the bands are inverted, so it needn't be nearer the real one than the gap without."], "caution": "Some of these results are doubtful; see the notes after them.", "values": {"host_band_gap_eV": 1.19, "stable_charges": [0], "transition_levels": [], "formation_energy_with_fermi_level_at_valence_band_top_eV": {"0": 1.14}, "formation_energy_with_fermi_level_in_mid_gap_eV": 1.14, "growth_for_these_energies": {"favours_the_defect": "most", "chemical_potentials_from_elements_at_0_K_eV": {"Ba": -0.83, "Mg": -0.07}, "in_equilibrium_with": ["the phases into which the crystal would decompose, in its place", "solid Ba₂MgBi₂ (structure by analogy)", "solid Ba₃Bi₂ (structure by analogy)"]}, "opposite_growth": {"chemical_potentials_from_elements_at_0_K_eV": {"Ba": -1.03, "Mg": 0.0}, "in_equilibrium_with": ["the phases into which the crystal would decompose, in its place", "solid Ba₂MgSb₂ (structure by analogy)", "solid BaMg₂Sb₂ from the Materials Project"], "adds_to_formation_energy_eV": 0.27}}, "structure": {"cell": {"a": 4.957, "b": 18.597, "c": 8.423}, "sites": [["Ba", "4a", 0, 0.033, 0], ["Ba", "4a", 0, 0.2022, 0.3171], ["Mg", "4a", 0, 0.4085, 0.145], ["Bi", "4a", 0, 0.1693, 0.7258], ["Sb", "4a", 0, 0.44, 0.7946]], "relaxed_in": "r²SCAN+rVV10", "starting_structure": "a calculated one from the Open Quantum Materials Database"}, "ground_state": {"method": "r²SCAN+rVV10", "program": "our DFT code", "energy_above_hull_meV_per_atom": 5, "magnetic_order": "none"}, "notes_on_the_results": {"notes": ["Aligned by the mean electrostatic potential, HSE06's valence-band top lies 0.17 eV below r²SCAN+rVV10's, and its conduction-band bottom 0.10 eV above r²SCAN+rVV10's, whose gap is 0.92 eV with the supercell's settings. These values leave out spin–orbit coupling, which narrows the ground state's gap by 0.30 eV. Unless it is said below, a deep level stays put while those edges move, so its depth changes by that edge's shift.", "The defect is neutral at every Fermi level, with no level in the gap.", "At a charge of 0, it has 2 Bi at 3.29 Å, 2 Sb at 3.31 to 3.34 Å and 3 Ba at 3.71 to 4.00 Å, where Mg had 2 Bi at 2.95 Å, 2 Sb at 3.01 to 3.09 Å and 3 Ba at 3.60 to 4.03 Å.", "These energies put the crystal 5 meV per atom above its competing phases of other formulas, which is within the functional's error, so it is taken as level with them, which narrows the chemical potentials' range or fixes them.", "Another form of this crystal is 1 meV per atom lower, so this one may be unstable to a distortion that this supercell can't hold."], "on_the_method": {"known_error": "This sort of defect wasn't checked systematically, but donors' levels deeper than 0.1 eV were 0.4 eV from measured ones on average, and anion vacancies' 0.6 eV; formation energies were 0.5 eV off for Schottky and Frenkel pairs, nearly all in halides, and a like calculation of neutral oxygen vacancies was 0.8 eV off."}}, "run_times": {"this_property": ["Our DFT code, r²SCAN single point, 2 runs (10 atoms): 15 s (24 k-points) and 37 s (144 k-points) on 4 vCPUs (AMD EPYC).", "Our DFT code, r²SCAN single point with band energies, 2 runs (10 atoms, 24 k-points): 18 s (bands at 9 k-points) and 37 s (bands at 47 k-points) on 4 vCPUs (AMD EPYC).", "Our DFT code, HSE06 single point with band energies (10 atoms, 48 k-points, bands at 2 k-points): 1.8 min on 32 vCPUs (AMD EPYC).", "Our DFT code, r²SCAN single point with band energies (10 atoms, 48 k-points, bands at 4 k-points): 18 s on 4 vCPUs (AMD EPYC).", "Our DFT code, r²SCAN DFPT Γ-point phonons, permittivity and Born charges with their ground state (10 atoms, 60 k-points, 225-point k-mesh for the density and further k-points of its own for the field's response): 2.5 min on 16 vCPUs (AMD EPYC).", "pydefect, finite-size charge corrections, 12 runs: 1 to 2 s each on 4 vCPUs (AMD EPYC), summing to 19 s.", "Its runs, timed or not, include those on the perfect crystal, and any on an element, but not those behind its hull of competing phases."]}}